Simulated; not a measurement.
{"formula": "CsBiSe2", "space_group": "R3m", "property": "band gap", "method": {"name": "HSE06, without phonons or spin–orbit coupling, but for the values that name the coupling", "program": "dft", "known_error": "In our tests on 56 compounds of Tl, Pb or Bi, HSE06 without spin–orbit coupling missed the measured gap by 0.5 eV on average, and was usually too wide."}, "notes": ["HSE06's band edges were sought on its k-mesh, at points where the ground state's bands lie at or near their edges, and where its own levels pointed to a narrower gap. So a place that symmetry doesn't fix is usually taken from those bands, and is only rough.", "The change that spin–orbit coupling makes to the gap is from HSE06 made self-consistent with it.", "In our tests on 16 gaps under 4 eV, HSE06 with the coupling was 0.2 eV narrower than measured on average, and it can be 1 eV narrower in an ionic crystal.", "Coordinates of k are in the reciprocal axes of the conventional cell."], "values": {"band_gap_eV": 1.64, "gap_type": "indirect", "valence_top_at": "near k = (0.26, 0.36, 0.97)", "conduction_bottom_at": "zone-boundary point k = (0, 0, 1.5)", "least_direct_gap_eV": 1.98, "least_direct_gap_at": "zone-boundary point k = (0, 0, 1.5)", "band_gap_with_spin_orbit_eV": 1.11, "least_direct_gap_with_spin_orbit_eV": 1.43}, "structure": {"cell": {"a": 4.291, "c": 25.237}, "sites": [["Cs", "3a", 0, 0, 0], ["Bi", "3a", 0, 0, 0.168], ["Se", "3a", 0, 0, 0.566], ["Se", "3a", 0, 0, 0.7698]], "relaxed_in": "r²SCAN+rVV10", "starting_structure": "a calculated one from the Alexandria database"}, "ground_state": {"method": "r²SCAN+rVV10", "program": "dft", "energy_above_hull_meV_per_atom": 8, "band_gap_eV": 1.35, "band_gap_with_spin_orbit_eV": 0.88, "magnetic_order": "none"}, "notes_on_the_results": {"notes": ["The remaining notes are on the crystal's structure and ground state.", "The crystal lies 8 meV per atom above another structure of this formula, one built by analogy with a form of KBiSe₂, in space group R-3m."]}, "run_times": {"this_property": ["HSE06 single point with band energies, 2 runs (4 atoms, bands at 2 k-points): 25 s (32 k-points) and 28 s (196 k-points) on 16 vCPUs (Intel Xeon).", "HSE06+SOC single point with band energies (4 atoms, 32 k-points, bands at 2 k-points): 88 s on 16 vCPUs (Intel Xeon).", "Together these used 38 vCPU-minutes."]}}